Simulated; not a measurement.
{"formula": "Ca2ScPt3Ge4", "space_group": "P-4m2", "property": "relaxed structure and formation energy", "method": {"name": "r²SCAN", "program": "our DFT code", "known_error": "On alloys and other crystals with few anions or none in our tests, it missed measured formation enthalpies by 0.05 eV per atom and volumes by 1.5% on average. Its competing phases and elements may have used any of our builds. Put on one zero, their energies agreed within 0.13 meV per atom in nine of ten, but about one magnetic run in fifty ended in another state."}, "notes": ["A learned potential took the relaxation's first steps, and DFT finished it. No distortion of lower symmetry was looked for, except any that an order of spins or orbitals brings, so the crystal may be unstable against one.", "The values with spin–orbit coupling rest on a further run, with no atom moved. All the others leave it out. In our tests on six compounds, our DFT code and VASP differed by 0.01 eV per atom on average in the coupling's effect on the formation energy.", "The hull is built from a list of measured and predicted phases of these elements, in the same method. Most of those were relaxed by a learned potential and then loosely by DFT, which in a few left the potential's cell as it was.", "In our tests the cohesive energies of 22 transition metals missed by 0.4 eV per atom on average, and a compound carries its elements' errors in proportion.", "The states at the Fermi level are averaged over about 0.1 eV.", "A label such as Pt1 counts that element's sites, in the structure's order.", "The formation energy is relative to fcc Ca, hcp Sc (ferromagnetic in r²SCAN, unlike the real metal; the moments lower that metal by about 40 meV per Sc atom), fcc Pt and diamond Ge.", "Our list of phases has no other structure of this formula, so none was compared."], "values": {"formation_energy_eV_per_atom": -0.848, "energy_above_hull_meV_per_atom": 105, "cohesive_energy_eV_per_atom": 4.92, "band_gap_eV": 0.0, "states_at_fermi_level_per_eV_per_atom": 0.47, "unenhanced_sommerfeld_coefficient_mJ_per_K2_per_mol_of_atoms": 1.12, "density_g_per_cm3": 8.5, "volume_Å3_per_atom": 19.56, "magnetic_order": "none", "formation_energy_with_spin_orbit_eV_per_atom": -0.838, "band_gap_with_spin_orbit_eV": 0.0, "states_at_fermi_level_with_spin_orbit_per_eV_per_atom": 0.48, "dimensions_of_bonding": 3, "is_polar": false, "nearest_neighbours_Å": {"Pt–Ge": 2.48, "Sc–Ge": 2.69, "Ca–Ge": 3.19}, "neighbours": {"Ca": "8 Ge (4 at 3.19 and 4 at 3.41 Å), 6 Pt (4 at 3.27 and 2 at 3.52 Å) and 2 Sc at 3.52 Å", "Sc": "4 Ge at 2.69 Å, 4 Pt at 2.98 Å and 4 Ca at 3.52 Å", "Pt1": "4 Ge at 2.69 Å, 4 Sc at 2.98 Å and 4 Ca at 3.52 Å", "Pt2": "5 Ge (1 at 2.48 and 4 at 2.50 Å) and 4 Ca at 3.27 Å", "Ge1 and Ge2": "4 Pt at 2.50 Å, 4 Ge at 2.98 Å and 4 Ca at 3.41 Å [distorted cuboctahedron]", "Ge3": "3 Pt (1 at 2.48 and 2 at 2.69 Å), 2 Sc at 2.69 Å and 4 Ca at 3.19 Å"}, "lowest_mixture_of_other_formulas": [{"formula": "CaPtGe2", "space_group": "Immm", "share_of_atoms": 0.4, "formation_energy_eV_per_atom": -0.787, "structure_is_from": "the Materials Project"}, {"formula": "CaPtGe", "space_group": "Pnma", "share_of_atoms": 0.3, "formation_energy_eV_per_atom": -0.979, "structure_is_from": "the Materials Project"}, {"formula": "ScPtGe", "space_group": "Pnma", "share_of_atoms": 0.3, "formation_energy_eV_per_atom": -1.149, "structure_is_from": "the Materials Project"}], "energy_above_that_mixture_meV_per_atom": 105}, "structure": {"cell": {"a": 4.216, "c": 11.002}, "sites": [["Ca", "2g", 0, 0.5, 0.2558], ["Sc", "1a", 0, 0, 0], ["Pt", "1b", 0.5, 0.5, 0], ["Pt", "2g", 0, 0.5, 0.6225], ["Ge", "1c", 0.5, 0.5, 0.5], ["Ge", "1d", 0, 0, 0.5], ["Ge", "2g", 0, 0.5, 0.8483]], "relaxed_in": "r²SCAN", "before_relaxation": {"source": "a calculated one from the Alexandria database", "space_group": "P-4m2", "cell": {"a": 4.235, "c": 11.157}, "sites": [["Ca", "2g", 0, 0.5, 0.2538], ["Sc", "1a", 0, 0, 0], ["Pt", "1b", 0.5, 0.5, 0], ["Pt", "2g", 0, 0.5, 0.625], ["Ge", "1c", 0.5, 0.5, 0.5], ["Ge", "1d", 0, 0, 0.5], ["Ge", "2g", 0, 0.5, 0.849]]}}, "notes_on_the_results": {"notes": ["No lower state came from starting with parallel spins."]}, "run_times": {"relaxation_and_ground_state": ["The learned potential PET-MAD, first guess at the structure, which DFT may not use (10 atoms): 9 s on 4 vCPUs (Intel Xeon).", "Our DFT code, r²SCAN single point, 5 runs (10 atoms): from 11 s (50 k-points, spin-polarised) to 24 s (432 k-points) on 4 vCPUs (AMD EPYC), summing to 88 s.", "Our DFT code, r²SCAN relaxation (10 atoms, 196 k-points, 5 steps): 18 s on 4 vCPUs (AMD EPYC).", "Our DFT code, r²SCAN single point with band energies (10 atoms, 256 k-points, bands at 115 k-points): 19 s on 16 vCPUs (AMD EPYC).", "Our DFT code, r²SCAN single point with density of states (10 atoms, 147 k-points, 1,176-point k-mesh for the density of states): 7 s on 16 vCPUs (AMD EPYC).", "Our DFT code, r²SCAN+SOC single point with density of states (10 atoms, 147 k-points, 1,176-point k-mesh for the density of states): 46 s on 16 vCPUs (Intel Xeon).", "Together these used 27 vCPU-minutes."]}}